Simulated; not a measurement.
{"formula": "Zr5Ga3", "space_group": "P6_3/mcm", "property": "vacancy", "of": {"defect": "Zr vacancy", "site": ["Zr", "4d", "1/3", "2/3", 0], "charge": 0}, "method": {"name": "r²SCAN supercell, relaxed in a fixed cell", "program": "dft", "known_error": "In 25 pure metals the vacancy's energy was 0.3 eV from the measured one on average and up to 1.1 eV off; no alloy or metallic compound was checked, and of magnetic compounds only two oxides, whose O vacancies were 0.3 and 0.9 eV too high."}, "notes": ["It is in a ferromagnetic supercell of 48 atoms that repeats every 9.9 Å.", "In the compound the chemical potential of Zr is at most its element's, and wherever it is lower, the vacancy costs less by as much.", "An element's sites are numbered in the order in which the structure lists them."], "caution": "The crystal's structure or ground state is in some doubt; see the notes after the results.", "values": {"formation_energy_with_its_atom_put_in_its_element_eV": 2.95, "the_same_with_no_atom_moved_eV": 3.26, "element_as": "ω-Zr (space group P6/mmm, lower in r²SCAN than its usual form)", "change_of_net_moment_muB": -1.6}, "structure": {"cell": {"a": 8.091, "c": 5.768}, "sites": [["Zr", "4d", "1/3", "2/3", 0], ["Zr", "6g", 0.2429, 0, 0.25], ["Ga", "6g", 0.6079, 0, 0.25]], "relaxed_in": "r²SCAN", "starting_structure": "a calculated one from the Materials Project"}, "ground_state": {"method": "r²SCAN", "program": "dft", "energy_above_hull_meV_per_atom": 4, "magnetic_order": "ferromagnetic"}, "notes_on_the_results": {"notes": ["Of the sites that DFT relaxed, the cheapest is Zr1.", "Relaxing moves the nearest atoms: 6 Ga by 0.02 Å outwards; 8 Zr by up to 0.24 Å inwards.", "A learned potential (PET-OMat) gave DFT its first guesses, and found no other low minimum by pushing the atoms around this vacancy. Also relaxed: Zr2, 0.74 eV higher (its largest move is Ga's 0.35 Å and its shortest new contact is Ga–Ga at 2.89 Å). That comparison is only on the relaxation's coarser k-points.", "The remaining notes are on the crystal's structure and ground state.", "Learned potentials relaxed some other structures of this formula and put them higher, and DFT didn't calculate them, so one may still be lower.", "DFT often gives a metal weak moments that the real one lacks, so this one's may not be real."]}, "run_times": {"this_property": ["The learned potential PET-OMat, relaxations of a supercell with a vacancy (47 atoms, 2 defect positions): 56 s on 16 vCPUs (AMD EPYC).", "r²SCAN relaxation in a fixed cell, 4 runs (3×3×3 k-mesh, spin-polarised): from 74 s (48 atoms, 4 steps) to 5.0 min (47 atoms, 6 steps) on 16 vCPUs (AMD EPYC), summing to 12 min.", "r²SCAN single point, 4 runs (spin-polarised): from 33 s (16 atoms, 384 k-points) to 4.7 min (47 atoms, 128 k-points) on 16 vCPUs (AMD EPYC), summing to 8.9 min.", "r²SCAN single point (16 atoms, 81 k-points, spin-polarised): 28 s on 4 vCPUs (AMD EPYC).", "Together these used 5.9 vCPU-hours.", "Its runs, timed or not, include those on the perfect crystal, but not any shared ones behind its element's energy."]}}